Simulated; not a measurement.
{"formula": "GdVO4", "space_group": "I4_1/a", "property": "lattice thermal conductivity", "of": {"temperature_K": 600}, "method": {"name": "the phonons' Boltzmann equation with three-phonon, four-phonon and isotope scattering but none by spins, and wave-like tunnelling between branches, on forces from r²SCAN", "program": "The DFT code, phono3py 4.13 and FourPhonon 1.3, with our own scripts for the force constants", "known_error": "In our test of r²SCAN near 300 K on 44 crystals that are bonded in three dimensions, it lay typically 13% above single crystals' measured values and 50% above polycrystals', and one in ten was off by a factor of 2. None of those was a metal or a magnet, or held hydrogen."}, "notes": ["The crystal is taken as perfectly ordered, and any mixing of its elements on one kind of site, as in a solid solution, would usually lower the conductivity, and greatly if their masses differ widely.", "The conductivity is a mean over directions, for the perfect lattice as it is at 0 K, whether or not that survives to this temperature.", "The force constants were fitted to the forces in 118 randomly displaced supercells, with Born charges found by perturbation theory with PBEsol+U, on the crystal as relaxed in that, with a U of 2.4 eV on V.", "The forces are those of the antiferromagnetic state that was calculated, at 0 K. Heat that the spins carry is left out, and so is their scattering of phonons. That scattering would lower the lattice's part, above all where the spins are disordered. In our test at 300 K, MnF₂, MnO and MnTe, and NiO and Fe₂O₃ with a U, came out at 0.7 to 1.4 times their measured conductivities, but Cr₂O₃ at 3.4 times.", "The strongest bonds set the cubic forces' share, which says little of a loosely held atom.", "The carriers' medians are weighted by the heat that each mode carries, and that of the free path needn't be the product of the other two. These medians follow whichever modes still carry the heat, so more scattering can raise them.", "Branches are counted from the lowest at each wavevector.", "The phonons' mesh has 810 wavevectors, and a listed mode's share of the heat is that of all its equivalent wavevectors together. The modes nearest Γ also stand for the longer waves that the mesh misses, so their shares, and those of the lowest frequencies, depend on the mesh.", "Tunnelling between branches is in the conductivity, and is left out of the shares of the heat and of the medians.", "The grains' walls are taken to scatter every phonon. The values by axis within one grain have the bulk crystal's tunnelling.", "The heat capacity and the diffusivity too are the vibrations' alone.", "Wavevectors q are in the reciprocal axes of the conventional cell.", "The remaining notes are on the crystal's structure and ground state.", "In a wide-gap oxide of Ti, V, Nb, Ta, Mo or W, the gap in r²SCAN is typically 0 to 15% below the measured edge of absorption, by our tests.", "r²SCAN can choose the wrong magnetic order, or give one to a crystal that really has none."], "values": {"conductivity_W_per_m_K": 3.3, "conductivity_by_axis_W_per_m_K": {"a": 3.6, "b": 3.6, "c": 2.9}, "isotopically_pure_conductivity_W_per_m_K": 3.4, "conductivity_in_100_nm_grains_W_per_m_K": 2.8, "conductivity_by_axis_within_one_100_nm_grain_W_per_m_K": {"a": 2.9, "b": 2.9, "c": 2.4}, "frequency_below_which_heat_is_carried_in_100_nm_grains_cm-1": {"50%": 80, "90%": 355}, "percent_of_heat_by_the_lowest_three_branches_in_100_nm_grains": 63, "lattice_thermal_diffusivity_mm2_per_s": 1.1, "isochoric_heat_capacity_MJ_per_m3_K": 3.11, "heat_carriers": {"median_free_path_nm": 13, "median_speed_km_per_s": 2.9, "median_lifetime_ps": 3.7, "percent_of_heat_capacity_that_carries_half_the_heat": 0.96}, "frequency_below_which_heat_is_carried_cm-1": {"50%": 67, "90%": 300}, "percent_of_heat_by_frequency_cm-1": {"0 to 50": 34, "50 to 100": 34, "100 to 150": 11, "150 to 200": 5, "200 to 250": 3, "250 to 300": 3, "300 to 350": 2, "350 to 400": 2, "400 to 450": 2, "over 450": 5}, "percent_of_heat_by_branch": {"1": 26, "2": 23, "3": 21, "4": 3, "5": 3, "6": 3, "7 to 36": 21}, "modes_that_carry_the_most_heat": [{"branch": 3, "at": "q = (1/9, 0, 0)", "equivalent_wavevectors": 4, "frequency_cm-1": 46, "speed_km_per_s": 6.2, "lifetime_ps": 12, "percent_of_heat": 4.6}, {"branch": 2, "at": "q = (1/9, 0, 0)", "equivalent_wavevectors": 4, "frequency_cm-1": 25, "speed_km_per_s": 4.1, "lifetime_ps": 23, "percent_of_heat": 3.9}, {"branch": 3, "at": "q = (1/9, 0, 1/5)", "equivalent_wavevectors": 8, "frequency_cm-1": 56, "speed_km_per_s": 5.8, "lifetime_ps": 6.1, "percent_of_heat": 3.2}, {"branch": 3, "at": "q = (0, 0, 1/5)", "equivalent_wavevectors": 2, "frequency_cm-1": 35, "speed_km_per_s": 5.8, "lifetime_ps": 26, "percent_of_heat": 3.2}, {"branch": 1, "at": "q = (1/9, 0, 1/5)", "equivalent_wavevectors": 8, "frequency_cm-1": 28, "speed_km_per_s": 3.0, "lifetime_ps": 23, "percent_of_heat": 3.1}, {"branch": 1, "at": "q = (1/9, 1/9, 0)", "equivalent_wavevectors": 4, "frequency_cm-1": 31, "speed_km_per_s": 3.6, "lifetime_ps": 25, "percent_of_heat": 2.6}, {"branch": 2, "at": "q = (1/9, 0, 1/5)", "equivalent_wavevectors": 8, "frequency_cm-1": 32, "speed_km_per_s": 3.5, "lifetime_ps": 13, "percent_of_heat": 2.5}, {"branch": 1, "at": "q = (1/9, 0, 0)", "equivalent_wavevectors": 4, "frequency_cm-1": 22, "speed_km_per_s": 3.1, "lifetime_ps": 21, "percent_of_heat": 2.0}], "heat_capacity_weighted_anharmonic_linewidth_percent_of_frequency": 3.5, "cubic_forces_at_classical_thermal_displacements_percent_of_harmonic": 20, "four_phonon_percent_of_heat_carrying_phonons_scattering": 7, "tunnelling_percent_of_conductivity": 15}, "structure": {"origin_choice": 2, "cell": {"a": 5.071, "c": 11.374}, "sites": [["Gd", "4a", 0, 0.25, 0.125], ["V", "4b", 0, 0.25, 0.625], ["O", "16f", 0.1409, 0.0016, 0.2952]], "relaxed_in": "r²SCAN", "starting_structure": "a guess, made by putting other elements into another crystal's structure, and relaxing or resizing it with learned potentials"}, "ground_state": {"method": "r²SCAN", "program": "dft", "energy_above_hull_meV_per_atom": 22, "magnetic_order": "antiferromagnetic"}, "notes_on_the_results": {"notes": ["The conductivity would be 7% higher without four-phonon scattering, and unchanged in the relaxation-time approximation.", "Our own correction for the longest sound waves, which phono3py's mesh samples poorly, gives 11% of the conductivity.", "Tunnelling isn't calculated again for the mean values without four-phonon scattering, with one isotope of each element and in grains, but is held at 0.50 W/(m K).", "By the fitted force constants, the lowest optical mode at Γ is 113 cm⁻¹, moving the atoms mostly perpendicular to c, with 95% of its kinetic energy on Gd; and the lowest mode of the waves that double the cell, at the zone-boundary point q = (0, 0, 1), is 73 cm⁻¹, moving the atoms mostly perpendicular to c, with 74% of its kinetic energy on Gd, 14% on O and 12% on V.", "A separate calculation of its harmonic spectrum, by frozen waves, found no imaginary mode at its own wavevectors.", "The remaining notes are on the crystal's structure and ground state.", "The crystal lies 22 meV per atom above another structure of this formula, a measured one (COD 1527824) in space group I4_1/amd."]}, "run_times": {"this_property": ["Drawing of randomly displaced supercells: 2 s on 4 vCPUs (AMD EPYC).", "r²SCAN single point, 96 runs (spin-polarised): from 15 s (36 atoms, 9 k-points) to 51 s (60 atoms, 12 k-points) on 16 vCPUs (AMD EPYC), summing to 39 min.", "r²SCAN single point, 26 runs (spin-polarised): from 29 s (36 atoms, 6 k-points) to 40 s (48 atoms, 4 k-points) on 4 vCPUs (AMD EPYC), summing to 15 min.", "PBEsol+U single point, 2 runs (12 atoms, spin-polarised): 12 s (75 k-points) and 23 s (256 k-points) on 4 vCPUs (AMD EPYC).", "PBEsol+U relaxation (12 atoms, 75 k-points, spin-polarised, 6 steps): 21 s on 4 vCPUs (AMD EPYC).", "PBEsol+U single point with band energies (12 atoms, 256 k-points, bands at 80 k-points, spin-polarised): 14 s on 16 vCPUs (AMD EPYC).", "PBEsol+U single point with band energies (12 atoms, 256 k-points, bands at 6 k-points, spin-polarised): 24 s on 4 vCPUs (AMD EPYC).", "PBEsol+U DFPT permittivity and Born charges with their ground state (12 atoms, 128 k-points, spin-polarised): 3.2 min on 16 vCPUs (AMD EPYC).", "phono3py and FourPhonon, phonon Boltzmann transport with three-phonon scattering and randomly sampled four-phonon processes, after a fit of force constants to given forces (12 atoms, 810 three-phonon q-points): 3.5 min on 16 vCPUs (AMD EPYC).", "Together these used 13 vCPU-hours."]}}